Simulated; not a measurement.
{"formula": "CdZn3Te4", "space_group": "P-43m", "property": "band gap under pressure", "method": {"name": "r²SCAN+rVV10, from cells of slightly less and more volume with the shape and atoms relaxed, at 0 K", "program": "dft", "known_error": "In our tests of r²SCAN on nine mostly stiff crystals without moments, the gap's dE/d ln V was on average 1.0 eV from the measured one and its dE/dP 7 meV per GPa, though a soft crystal's error per GPa can be many times that."}, "notes": ["The slopes leave out spin–orbit coupling, which can change them.", "The remaining notes are on the crystal's structure and ground state.", "The gap in r²SCAN+rVV10 is typically 20 to 30% too narrow, by our tests.", "With spin–orbit coupling a gap in r²SCAN+rVV10 is usually too narrow, so it needn't be nearer the real one than the gap without."], "structure": {"cell": {"a": 6.192}, "sites": [["Cd", "1a", 0, 0, 0], ["Zn", "3c", 0, 0.5, 0.5], ["Te", "4e", 0.2598, 0.2598, 0.2598]], "relaxed_in": "r²SCAN+rVV10", "starting_structure": "an ordered model of a disordered alloy, made by putting other elements into a structure from the Materials Project or the Crystallography Open Database and relaxing it with the learned potential PET-OMat"}, "values": {"gap_slope_with_pressure_meV_per_GPa": 84.8, "gap_slope_with_log_volume_eV": -4.19, "least_direct_gap_slope_with_log_volume_eV": -4.19, "hydrostatic_bulk_modulus_GPa": 49.4}, "ground_state": {"method": "r²SCAN+rVV10", "program": "dft", "energy_above_hull_meV_per_atom": 11, "band_gap_eV": 1.57, "band_gap_with_spin_orbit_eV": 1.3, "magnetic_order": "none"}, "notes_on_the_results": {"notes": ["With 2% less and more volume (steps of 0.02 in ln V), and the shape and atoms relaxed, the pressure changes by +1.03 and −0.94 GPa, which is a bulk modulus of 49.4 GPa.", "The r²SCAN+rVV10 gap changes by +84 meV when squeezed and by −84 meV when stretched, so dE/d ln V is −4.19 eV and dE/dP is 84.8 meV per GPa.", "The gap stays direct, so the least direct gap has nearly the same slope."]}, "run_times": {"this_property": ["r²SCAN+rVV10 relaxation in a fixed cell, 3 runs (8 atoms, 256 k-points): from 5 s (1 step) to 10 s (3 steps) on 16 vCPUs (AMD EPYC), summing to 24 s.", "r²SCAN+rVV10 single point with band energies, 3 runs (8 atoms, 54 k-points, bands at 26 k-points): 12 s each on 4 vCPUs (Intel Xeon), summing to 36 s.", "Together these used 8.8 vCPU-minutes."]}}